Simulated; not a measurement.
{"formula": "HgO2", "space_group": "C2/m", "property": "orbital make-up of the electronic states", "method": {"name": "r²SCAN+rVV10, with Löwdin's projections of the states", "program": "our DFT code", "known_error": "In our tests on 61 crystals, our DFT code and VASP agreed within 0.05 eV on a centre and 1 point on a share nine times in ten, but another choice of orbitals often changes a share by 10 to 60% of itself, and typically moves a centre by 0.1 eV, or by 0.3 for an early metal's d and 0.7 for a metal's p."}, "notes": ["Our DFT code projects the states on free atoms' orbitals, made orthogonal by Löwdin's method, and our own script averages over energy, so counts and shares are approximate.", "A shell's centre is the mean energy of the middle 80% of its filled states, over all its element's atoms, and its marks are the means around their 10% and 90% points. Its count includes its share of the bonds, so a formally empty shell has one too.", "What a shell has below the lowest energy that is counted, as in the 2s bands of N, O and F, is left out, so its count can be short.", "Energies are from the valence-band top, and states are counted down to −12 eV, or −17 for Hg 5d. A shell may have gaps between its marks, so its centre is a mean and needn't be a level. Weight in a distant band can pull a mark far out, and the centre too.", "The shares of the highest filled and the lowest empty state are means over any states that are degenerate with them. Those within 0.3 eV can differ, since a flatter band nearby can outweigh that state.", "These states are calculated without spin–orbit coupling, which would split Hg 5d.", "The remaining notes are on the crystal's structure and ground state.", "A real form can lie above another if it is made at high pressure or temperature. DFT can also misrank two forms, as r²SCAN puts rutile above anatase, and hcp Co above bcc."], "caution": "Some of these results are doubtful; see the notes after them.", "values": {"filled_shells": {"Hg 5d": {"electrons_per_atom": 9.8, "centre_eV": -6.5, "lower_mark_eV": -7.9, "upper_mark_eV": -4.7}, "O 2p": {"electrons_per_atom": 4.5, "centre_eV": -4.32, "lower_mark_eV": -8.1, "upper_mark_eV": -0.7}}, "shares_within_0.3_eV_of_the_valence_band_top_percent": {"O 2p": 88, "Hg 5d": 9, "the rest": 3}, "shares_within_0.3_eV_of_the_conduction_band_bottom_percent": {"O 2p": 36, "Hg 5d": 11, "the rest": 53}, "shares_of_the_highest_filled_state_percent": {"O 2p": 87, "Hg 5d": 11, "the rest": 2}, "shares_of_the_lowest_empty_state_percent": {"O 2p": 34, "Hg 5d": 11, "the rest": 55}}, "structure": {"cell": {"a": 4.685, "b": 4.915, "c": 4.093, "beta": 115.03}, "sites": [["Hg", "2a", 0, 0, 0], ["O", "4i", 0.4796, 0, 0.313]], "relaxed_in": "r²SCAN+rVV10", "starting_structure": "a measured one from the Crystallography Open Database"}, "ground_state": {"method": "r²SCAN+rVV10", "program": "our DFT code", "energy_above_hull_meV_per_atom": 320, "magnetic_order": "none"}, "notes_on_the_results": {"notes": ["The rest of the states lies in shells that aren't named, such as most elements' outer s, or in no orbital, as between the atoms. At the conduction-band bottom it is so large that the named shells are a poor description. Most metals' empty p shells aren't projected on, so their neighbours' counts and shares take in part of that weight.", "The remaining notes are on the crystal's structure and ground state.", "The crystal's relaxation moved far from the starting structure.", "Its cell's c ends 16% longer than in the measured structure from which it began, which is beyond the usual error.", "Another structure of this formula, a measured one (COD 1539442) in space group Pbca, lies 18 meV per atom below the crystal.", "At its size, the gap in r²SCAN+rVV10 is typically 20 to 40% too narrow, by our tests, and can be under half the real one."]}, "run_times": {"this_property": ["Our DFT code, r²SCAN+rVV10 single point with density of states (3 atoms, 648 k-points, 4,335-point k-mesh for the density of states): 5 s on 16 vCPUs (AMD EPYC)."]}}